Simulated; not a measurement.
{"formula": "KCo2ScF8", "space_group": "C2/m", "property": "refractive index and optical absorption", "method": {"name": "r²SCAN+U by independent particles, moved to HSE06's gap, without excitons, local fields, phonons or spin–orbit coupling", "program": "dft", "known_error": "We have no test on magnets, and in our tests on 54 other crystals with direct gaps over 1.2 eV, it missed the refractive index measured below the gap by 3% on average."}, "notes": ["In a magnet one shift for all transitions is crude, and those within an ion's own shell, which colour many such crystals, are missing.", "The onsets share the error of HSE06's gap. In our tests on 44 magnetic insulators of 3d metals, HSE06 missed the measured gap, mostly an edge of absorption, by 0.7 eV on average, and was usually too wide.", "Coordinates of k are in the reciprocal axes of the conventional cell.", "The remaining notes are on the crystal's structure and ground state.", "In our tests on five chlorides and bromides, the gap in r²SCAN with a U was up to 1.5 eV too narrow. We have tested no fluoride, whose gap may be several eV too narrow.", "r²SCAN+U can choose the wrong magnetic order, or give one to a crystal that really has none."], "structure": {"cell": {"a": 7.713, "b": 6.47, "c": 7.21, "beta": 101.93}, "sites": [["K", "2a", 0, 0, 0], ["Co", "4i", 0.4506, 0, 0.772], ["Sc", "2c", 0, 0, 0.5], ["F", "4i", 0.2649, 0, 0.5377], ["F", "4i", 0.3386, 0, -0.0049], ["F", "8j", 0.0221, 0.2177, 0.7064]], "relaxed_in": "r²SCAN+U (U = 2.3 eV on Co)", "starting_structure": "a calculated one from the Alexandria database"}, "values": {"refractive_index_at_long_wavelengths": 1.47, "electronic_permittivity": 2.16, "refractive_index_at_589_nm": 1.48, "refractive_index_at_589_nm_by_polarisation": {"at 10° from a": 1.47, "along b": 1.48, "nearly perpendicular to the ab plane": 1.49}, "birefringence_at_long_wavelengths": 0.02, "birefringence_at_589_nm": 0.021, "abbe_number": 66, "onset_of_direct_absorption_at_1_per_μm_eV": 5.38, "onset_above_band_gap_eV": 0.05, "onset_of_direct_absorption_at_10_per_μm_eV": 7.11, "direct_absorption_at_589_nm_per_μm": 0, "efficiency_of_an_ideal_solar_cell_0.5_μm_thick_by_direct_absorption_percent": 0.0}, "ground_state": {"method": "r²SCAN+U", "program": "dft", "energy_above_hull_meV_per_atom": 96, "magnetic_order": "antiferromagnetic"}, "notes_on_the_results": {"notes": ["Every transition is moved up by 1.14 eV, which makes the least direct gap 5.38 eV, as in HSE06. The band gap in HSE06 is 5.32 eV, and without phonons nothing is absorbed between the two.", "The transition across r²SCAN+U's least direct gap, at the zone-boundary point k = (0, 0, 0.5), is forbidden or nearly so: its Kane energy 2|p|²/m is under 0.01 eV. No transition at that point up to 3.0 eV higher has a mean Kane energy of 1 eV.", "Some polarisation reaches 1 per μm at 5.38 eV, and each has done so by 5.73 eV. But they don't all reach it at once until 6.41 eV.", "Up to 12 eV, the mean ε₂, smoothed by 0.1 eV, has peaks of 0.24 at 6.4 eV, 0.78 at 8.0 eV and 1.9 at 10.6 eV."]}, "run_times": {"this_property": ["HSE06 single point with band energies (12 atoms, 30 k-points, bands at 7 k-points, spin-polarised): 32 s on 16 vCPUs (Intel Xeon).", "r²SCAN+U single point with independent-particle optics (12 atoms, 240 k-points, 120-point k-mesh for the optics, 108 bands, k·p interpolation between the k-points, spin-polarised): 2.4 min on 16 vCPUs (Intel Xeon).", "r²SCAN+U single point with independent-particle optics (12 atoms, 240 k-points, 1 k-point for the optics, 37 empty bands, spin-polarised): 70 s on 16 vCPUs (Intel Xeon).", "Together these used 65 vCPU-minutes."]}}